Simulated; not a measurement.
{"formula": "ScAlCO", "space_group": "R-3m", "property": "Seebeck coefficient against doping and temperature", "of": {"carriers": "electrons"}, "method": {"name": "Boltzmann equation at a constant relaxation time, on HSE06's bands with spin–orbit coupling, as our own script fitted them to its levels and r²SCAN's", "program": "The DFT code and BoltzTraP2 26.3.1", "known_error": "In our tests on 16 doped crystals with gaps under 1 eV in r²SCAN, it missed 66 measured coefficients by 20 μV/K in the median, and nine in ten by under 70. Our checks add no k-points between the lines that a note describes, so a value can occasionally be off by several times what they show, above all where many bands cross near an edge, as in a supercell."}, "notes": ["Each mass is that of one parabolic band with as many electrons and the same conductivity or Seebeck coefficient. Those are of the electrons alone, and count the undoped crystal's own among them.", "While one sign of carrier conducts, the coefficient depends on how the relaxation time changes with energy, and not on its length. The second set of values has scattering in proportion to the density of states, which in doped crystals missed measurements by more, nearly always falling short, and sometimes had the wrong sign.", "The highest power factor is sought among the dopings of 10¹⁷ to 10²¹ per cm³ that give the coefficient the carriers' own sign, and leave the Fermi level within 0.5 eV of the gap.", "Doping only moves the Fermi level in the static crystal's bands, which is crude at 10²¹ per cm³. Phonon drag and polarons are left out, and whether the crystal can be so doped or so heated isn't calculated.", "The remaining notes are on the crystal's structure and ground state.", "A real form can lie above another if it is made at high pressure or temperature. DFT can also misrank two forms, as r²SCAN puts rutile above anatase, and hcp Co above bcc."], "caution": "Some of these results are doubtful; see the notes after them.", "values": {"net_doping_per_cm3": [1e+18, 1e+19, 1e+20, 1e+21], "seebeck_coefficient_microvolt_per_K": {"300 K": [-560, -364, -180, -37], "600 K": [-647, -449, -254, -76], "900 K": [-667, -490, -294, -107]}, "seebeck_coefficient_with_scattering_by_density_of_states_microvolt_per_K": {"300 K": [-505, -309, -136, -28], "600 K": [-607, -410, -221, -64], "900 K": [-625, -461, -267, -93]}, "seebeck_coefficient_by_axis_microvolt_per_K": {"a": {"300 K": [-563, -366, -183, -38], "600 K": [-650, -452, -256, -77], "900 K": [-668, -492, -295, -107]}, "c": {"300 K": [-525, -328, -139, 0], "600 K": [-593, -395, -199, -37], "900 K": [-638, -442, -246, -99]}}, "conductivity_over_relaxation_time_1e18_per_ohm_m_s": {"300 K": [0.058, 0.58, 5.7, 52], "600 K": [0.055, 0.55, 5.5, 50], "900 K": [0.055, 0.53, 5.3, 49]}, "conductivity_over_relaxation_time_by_axis_1e18_per_ohm_m_s": {"a": {"300 K": [0.081, 0.81, 8.0, 77], "600 K": [0.079, 0.79, 7.9, 74], "900 K": [0.079, 0.77, 7.6, 71]}, "c": {"300 K": [0.012, 0.12, 1.0, 3.5], "600 K": [0.0079, 0.079, 0.71, 3.3], "900 K": [0.006, 0.059, 0.55, 3.3]}}, "undoped_seebeck_coefficient_microvolt_per_K": {"600 K": -102, "900 K": -75}, "undoped_seebeck_coefficient_with_scattering_by_density_of_states_microvolt_per_K": {"600 K": 136, "900 K": 140}, "undoped_seebeck_coefficient_by_axis_microvolt_per_K": {"a": {"600 K": -75, "900 K": -60}, "c": {"600 K": -1088, "900 K": -782}}, "undoped_conductivity_over_relaxation_time_1e18_per_ohm_m_s": {"600 K": 0.00016, "900 K": 0.012}, "undoped_conductivity_over_relaxation_time_by_axis_1e18_per_ohm_m_s": {"a": {"600 K": 0.00023, "900 K": 0.018}, "c": {"600 K": 1.3e-05, "900 K": 0.00074}}, "undoped_carriers_of_each_sign_per_cm3": {"600 K": 1500000000000000.0, "900 K": 1.2e+17}, "fermi_level_above_the_conduction_band_bottom_eV": {"300 K": [-0.1, -0.04, 0.03, 0.21], "600 K": [-0.26, -0.14, -0.01, 0.2], "900 K": [-0.44, -0.26, -0.07, 0.19]}, "conductivity_mass_in_electron_masses": {"300 K": [0.49, 0.49, 0.5, 0.54], "600 K": [0.51, 0.51, 0.51, 0.56], "900 K": [0.53, 0.53, 0.53, 0.58]}, "seebeck_mass_in_electron_masses": {"300 K": [1.7, 1.7, 1.7, 1.2], "600 K": [1.6, 1.6, 1.6, 1.3], "900 K": [1.5, 1.5, 1.5, 1.3]}, "highest_power_factor_over_relaxation_time_1e10_W_per_m_K2_s": {"300 K": 20, "600 K": 44, "900 K": 65}, "doping_at_that_power_factor_per_cm3": {"300 K": 2e+20, "600 K": 3e+20, "900 K": 4e+20}, "seebeck_coefficient_at_that_power_factor_microvolt_per_K": {"300 K": -125, "600 K": -161, "900 K": -169}, "gap_of_these_bands_eV": 1.18}, "structure": {"cell": {"a": 3.27, "c": 30.08}, "sites": [["Sc", "3a", 0, 0, 0], ["Sc", "3b", 0, 0, 0.5], ["Al", "6c", 0, 0, 0.2391], ["C", "6c", 0, 0, 0.1181], ["O", "6c", 0, 0, 0.3002]], "relaxed_in": "r²SCAN", "starting_structure": "a measured one from the Crystallography Open Database"}, "ground_state": {"method": "r²SCAN", "program": "dft", "energy_above_hull_meV_per_atom": 15, "magnetic_order": "none"}, "notes_on_the_results": {"notes": ["The bands are r²SCAN's, corrected by a fit to HSE06's own levels at 56 k-points. Near the edges the fit misses a point that is left out of it by about 3 meV, on average.", "The bands have a gap of 1.18 eV, against a gap of 0.62 eV in r²SCAN with spin–orbit coupling.", "Within 0.3 eV of their bottom, the conduction bands have minima at the zone-boundary point k = (0, 0.5, 1) (3 valleys). Here k is in the reciprocal axes of the conventional cell. Valleys with a barrier of under 15 meV between them count as one. Where two bands cross, the interpolation can make the crossing look like a valley.", "The sums count the calculated bands' states within 1.2 eV of the band edges, with BoltzTraP2's limit on the Fermi function's argument (fd._FD_XMAX) set to 60. For the second set, our script finds the mean squared velocity at each energy in bins of 0.005 meV, on up to eight randomly shifted k-meshes.", "BoltzTraP2 interpolated the bands from 439 k-points that symmetry leaves distinct, and misses further points near the edges by about 1 meV. The crystal's lattice planes lie up to 10.0 Å apart, so each k-point near a band edge was put on a line of 12 across the zone, at right angles to those planes. As a check, the sums were repeated with lines of half as many, and with a Fourier series that is smoother from one line to the next, each time with other random shifts. That changes the given tables of Seebeck coefficients and conductivities by 5% or less, with a coefficient's size taken as at least 86 μV/K and at most 500.", "The undoped crystal's own electrons and holes change the coefficient by 10 μV/K or more up to 10¹⁸ per cm³ at 900 K, and the second set's often at heavier doping and lower temperature too. Those values hang on the gap, and on giving electrons and holes the same relaxation time.", "The undoped values hang on the gap, and the coefficient above all on the assumption that electrons and holes have the same relaxation time. At 600 and 900 K the two sets disagree even in its sign, so the bands alone don't settle it. At 600 K they hold only for a perfect crystal, since a real one's defects can outnumber so few carriers. At 300 K so few carriers cross the gap that they aren't given.", "The values without an axis are for grains of all orientations side by side. It can conduct under 5% as well along c as it does at best, so the coefficient there is of little use, and a few carriers of the other sign can set it.", "The remaining notes are on the crystal's structure and ground state.", "The crystal lies 15 meV per atom above another structure of this formula, one from the Materials Project in space group P6_3mc.", "At its size, the gap in r²SCAN is typically 20 to 40% too narrow, by our tests, and can be under half the real one."]}, "run_times": {"this_property": ["r²SCAN+SOC single point with band energies, 4 runs (8 atoms, 196 k-points): from 6 s (bands at 49 k-points) to 11 s (bands at 157 k-points) on 16 vCPUs (AMD EPYC), summing to 31 s.", "r²SCAN+SOC single point with band energies, 2 runs (8 atoms, 196 k-points): 12 s (bands at 14 k-points) and 12 s (bands at 7 k-points) on 4 vCPUs (AMD EPYC).", "Gaussian-process model of a hybrid's correction to the bands, 3 runs: 1 to 2 s each on 4 vCPUs (AMD EPYC), summing to 5 s.", "HSE06+SOC single point with band energies, 2 runs (8 atoms, 100 k-points, light settings): 54 s (bands at 23 k-points) and 54 s (bands at 19 k-points) on 16 vCPUs (AMD EPYC).", "r²SCAN+SOC single point with band energies (8 atoms, 196 k-points, bands at 136 k-points): 24 s on 16 vCPUs (Intel Xeon).", "BoltzTraP2, band interpolation and Boltzmann transport, 3 runs (8 atoms, 5 bands): from 13 s (355 irreducible k-points) to 15 s (439 irreducible k-points) on 4 vCPUs (AMD EPYC), summing to 42 s.", "BoltzTraP2, band interpolation and search for valleys (8 atoms, 5 bands, 309 irreducible k-points): 7 s on 4 vCPUs (AMD EPYC).", "Together these used 49 vCPU-minutes."]}}